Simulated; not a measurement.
{"formula": "PbTeO3", "space_group": "P4_1", "property": "point defect", "of": {"defect": "V on Te's site"}, "method": {"name": "DD-RSH-CAM supercell at one k-point, with the atoms held where r²SCAN left them after a search in PBEsol, and corrected for its size", "program": "Our DFT code for the hybrid's energies, with VASP 6.6.1 for the search and the defect's orbitals, our DFT code for the band gap and the permittivities, and pydefect 0.10.1 for the correction", "known_error": "Only four levels of V to Ni in semiconductors were checked, which were 0.5 eV from measured ones on average and up to 1.2. Those checks against measurement, and any on this hybrid's levels in the notes, took its energies from VASP, and weren't repeated with our DFT code's, which are used here."}, "notes": ["Charges from +1 to −1 were calculated, in a supercell of 80 atoms whose images lie 10.7 Å apart. There, at one mean-value k-point, away from Γ, VASP relaxed 15 defect structures with PBEsol, and then, with r²SCAN, the best at each charge that the defect held. A relaxation stops, often at its first step in the second functional, once it is predicted to gain under 4 meV more in the first or 8 meV in the second, and that gain is counted. One that runs out of steps may have up to 50 meV left. The size correction (after Kumagai and Oba) uses a static permittivity of 22 to 28 by axis.", "Where V has a partly filled d or f shell, its levels are less sure, since its structures and spins come from semilocal functionals, and a hybrid too can misplace such a shell.", "Only the nearest neighbours are listed, so longer bonds may be left out.", "The remaining notes are on the crystal's structure and ground state.", "The gap in r²SCAN is typically 20 to 30% too narrow, by our tests.", "With spin–orbit coupling a gap in r²SCAN is usually too narrow, so it needn't be nearer the real one than the gap without."], "caution": "Some of these results are doubtful; see the notes after them.", "structure": {"cell": {"a": 5.363, "c": 11.998}, "sites": [["Pb", "4a", 0.2442, 0.2441, 0], ["Te", "4a", 0.2497, 0.2562, 0.4913], ["O", "4a", 0.018, 0.6143, 0.3387], ["O", "4a", 0.0634, 0.8801, 0.9521], ["O", "4a", 0.1215, 0.4773, 0.5976]], "relaxed_in": "r²SCAN", "starting_structure": "a calculated one from the Materials Project"}, "values": {"host_band_gap_eV": 4.59, "stable_charges": [1, 0, -1], "further_charges_may_be_stable": true, "transition_levels": [{"charges": "+1/0", "above_valence_band_eV": 2.83, "below_conduction_band_eV": 1.76}, {"charges": "0/-1", "above_valence_band_eV": 3.8, "below_conduction_band_eV": 0.79}]}, "ground_state": {"method": "r²SCAN", "program": "our DFT code", "energy_above_hull_meV_per_atom": 0, "magnetic_order": "none"}, "notes_on_the_results": {"notes": ["VASP then ran DD-RSH-CAM on four of the defect's structures and on the perfect cell, with the atoms held. Those are the states that were stable in r²SCAN or might become so, with any other spin that lay lowest in PBEsol but that neither of the two could hold, and the hybrid hasn't tested any other charge. The valence-band top is the perfect cell's highest level, moved by r²SCAN's step from its k-point to the true top, and the gap of 4.6 eV is DD-RSH-CAM's by our DFT code. These values leave out spin–orbit coupling, which narrows the ground state's gap by 0.19 eV. DD-RSH-CAM's share of exact exchange falls from 100% at short range to 20% at long range, which is the inverse of the crystal's electronic permittivity, and is half way between at 0.4 Å. Our DFT code then ran each of VASP's DD-RSH-CAM supercells again, with its own PAW files, starting from VASP's spins, and sought no other spin. The hybrid's energies and forces, the potentials for its size corrections and the perfect cell's levels are all our DFT code's. VASP's runs give only the shapes and heights of the defect's orbitals, which decide whether a state counts, and the atoms' shares of the spin.", "As the Fermi level rises through the gap, the defect's charge goes from +1 to 0, then −1. (+1/0) lies 2.83 eV above the valence-band top and 1.76 eV below the conduction-band bottom. (0/−1) lies 3.80 eV above the valence-band top and 0.79 eV below the conduction-band bottom.", "At a charge of +1, it has 4 O at 1.68 to 1.83 Å, where Te had 3 O at 1.88 Å, and lies 0.9 Å off the site, and one O atom has moved 2.7 Å off its site. At a charge of 0, with one unpaired electron and 92% of the atoms' spin on one V, it has 4 O at 1.69 to 1.94 Å, where Te had 3 O at 1.88 Å, and lies 0.7 Å off the site, and one O atom has moved 2.7 Å off its site. At a charge of −1, with two unpaired electrons and 91% of the atoms' spin on one V, it has 3 O at 1.77 to 1.86 Å, where Te had 3 O at 1.88 Å, and lies 0.5 Å off the site.", "At a charge of +1, DD-RSH-CAM leaves a force of 2.2 eV/Å, net of any in the perfect cell, on an atom, so that state might gain up to some tenths of an eV by relaxing. With self-interaction taken out, the study in r²SCAN traps an electron 1.08 eV from the conduction-band bottom, at a charge of 0. Methods can differ by half an eV or more on such a carrier, even on one structure.", "No starting structure put a second electron into the first one's distortion, so a state with two may lie lower than any here, which would deepen its level or add one.", "In the study in r²SCAN, the last electron at a charge of −1 is bound hardly more deeply, if at all, than one that traps itself in the perfect crystal, which gains 0.45 eV with its self-interaction avoided. So it may belong or pass to the host, and that charge may not be stable. In our tests on nine oxides of Zn, Cd or main-group metals, DD-RSH-CAM's gap was always wider than the measured one, by 0.7 eV on average. So this gap may be too wide, and levels may lie nearer one edge or both than is given."]}, "run_times": {"this_property": ["Our DFT code, r²SCAN DFPT permittivity and Born charges with their ground state (20 atoms, 36 k-points, further k-points of its own for the field's response): 1.7 min on 4 vCPUs (Intel Xeon Platinum 8259CL).", "Our DFT code, RPA@r²SCAN dielectric matrix at one q-point with its ground state (20 atoms, 2 k-points, 1,440 empty bands, 150 eV screening cutoff): 54 s on 16 vCPUs (Intel Xeon).", "Our DFT code, DD-RSH-CAM single point (20 atoms, 16 k-points): 61 s on 16 vCPUs (AMD EPYC).", "Our DFT code, DD-RSH-CAM's screened stand-in single point with band energies (20 atoms, 16 k-points, bands at 3 k-points): 1.7 min on 16 vCPUs (Intel Xeon).", "Our DFT code, r²SCAN single point (20 atoms, 36 k-points): 16 s on 4 vCPUs (Intel Xeon 6975P-C).", "Our DFT code, HSE06 single point with band energies (20 atoms, 16 k-points, bands at 3 k-points): 86 s on 16 vCPUs (Intel Xeon).", "Our DFT code, r²SCAN single point with band energies (20 atoms, 64 k-points, bands at 4 k-points): 12 s on 4 vCPUs (AMD EPYC 9R45).", "Our DFT code, r²SCAN DFPT Γ-point phonons, permittivity and Born charges with their ground state (20 atoms, 36 k-points, further k-points of its own for the field's response): 4.5 min on 4 vCPUs (Intel Xeon Platinum 8375C).", "pydefect, finite-size charge corrections, 20 runs: 2 to 4 s each on 4 vCPUs (AMD EPYC), summing to 49 s.", "Our DFT code, DD-RSH-CAM single point of a supercell, 5 runs (80 atoms, 1 k-point): from 12 min to 56 min (spin-polarised) on 4 vCPUs (Intel Xeon), summing to 2.5 h.", "Its runs, timed or not, include those on the perfect crystal, and the semilocal search for the defect's structures."]}}